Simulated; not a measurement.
{"formula": "C15HClF10N2O2", "space_group": "Cmc2_1", "property": "electric field gradients and quadrupole couplings", "method": {"name": "r²SCAN+rVV10", "program": "dft", "known_error": "In our tests on 74 crystals, 83 quadrupole couplings of various elements lay typically 10% from the measured ones, and within 25% four times in five, though small ones can be far off."}, "notes": ["The gradients are for atoms at rest. Vzz is the tensor's principal value of largest size. A coupling is the size of eQVzz/h, for the isotope's tabulated quadrupole moment Q (Stone, IAEA, INDC(NDS)-0833, 2021). A site's number counts its element's sites in the structure's order.", "Our tests had no ²H, and no ¹⁴N in a molecule. Where water or a CH₃, NH₃ or NH₄ group turns, a measured coupling is an average, and can be far smaller.", "The remaining notes are on the crystal's structure and ground state.", "In a crystal of molecules, the gap in r²SCAN+rVV10 was typically 35 to 45% narrower than by G₀W₀ in our tests."], "values": {"sites": {"C1": {"Vzz_1e21_V_per_m2": -3.76, "asymmetry": 0.33}, "C2": {"Vzz_1e21_V_per_m2": 2.97, "asymmetry": 0.75}, "C3": {"Vzz_1e21_V_per_m2": 2.39, "asymmetry": 0.22}, "C4": {"Vzz_1e21_V_per_m2": 3.95, "asymmetry": 0.66}, "C5": {"Vzz_1e21_V_per_m2": 3.89, "asymmetry": 0.66}, "C6": {"Vzz_1e21_V_per_m2": 4.16, "asymmetry": 0.37}, "C7": {"Vzz_1e21_V_per_m2": 4.21, "asymmetry": 0.36}, "C8": {"Vzz_1e21_V_per_m2": 4.01, "asymmetry": 0.57}, "H": {"Vzz_1e21_V_per_m2": 2.58, "asymmetry": 0.02, "isotope": "2H", "quadrupole_coupling_size_MHz": 0.178, "highest_NQR_line_MHz": 0.134}, "O": {"Vzz_1e21_V_per_m2": -14.8, "asymmetry": 0.02, "isotope": "17O", "quadrupole_coupling_size_MHz": 9.16, "highest_NQR_line_MHz": 2.75}, "N": {"Vzz_1e21_V_per_m2": -9.59, "asymmetry": 0.2, "isotope": "14N", "quadrupole_coupling_size_MHz": 4.74, "highest_NQR_line_MHz": 3.79}, "Cl": {"Vzz_1e21_V_per_m2": 36.7, "asymmetry": 0.06, "Vzz_axis": "towards a neighbouring C", "isotope": "35Cl", "quadrupole_coupling_size_MHz": 72.5, "highest_NQR_line_MHz": 36.3}, "F1": {"Vzz_1e21_V_per_m2": 28.8, "asymmetry": 0.12}, "F2": {"Vzz_1e21_V_per_m2": 28.8, "asymmetry": 0.14}, "F3": {"Vzz_1e21_V_per_m2": 29.3, "asymmetry": 0.12}, "F4": {"Vzz_1e21_V_per_m2": 29.3, "asymmetry": 0.12}, "F5": {"Vzz_1e21_V_per_m2": 29.0, "asymmetry": 0.15}}}, "structure": {"cell": {"a": 25.488, "b": 9.907, "c": 5.969}, "sites": [["C", "4a", 0, 0.2527, 0], ["C", "8b", 0.03, 0.2744, 0.3677], ["C", "8b", 0.096, 0.2596, 0.0667], ["C", "8b", 0.117, 0.3561, 0.9234], ["C", "8b", 0.1266, 0.1483, 0.123], ["C", "8b", 0.1671, 0.3421, 0.8365], ["C", "8b", 0.1767, 0.1332, 0.0378], ["C", "8b", 0.197, 0.2305, 0.8948], ["H", "4a", 0, 0.3189, 0.8546], ["O", "8b", 0.0582, 0.2793, 0.5295], ["N", "8b", 0.0443, 0.2715, 0.1461], ["Cl", "4a", 0, 0.0842, 0.8825], ["F", "8b", 0.0888, 0.4638, 0.868], ["F", "8b", 0.1072, 0.0526, 0.2547], ["F", "8b", 0.1866, 0.4356, 0.7001], ["F", "8b", 0.205, 0.0246, 0.0891], ["F", "8b", 0.2454, 0.2172, 0.8155]], "relaxed_in": "r²SCAN+rVV10", "starting_structure": "a measured one from the Crystallography Open Database"}, "ground_state": {"method": "r²SCAN+rVV10", "program": "dft", "energy_above_hull_meV_per_atom": 300, "magnetic_order": "none"}, "notes_on_the_results": {"notes": ["Among the atoms of Cl, Vzz lies along 2 different directions.", "By Löwdin's projections, Cl's p orbital along the axis of Vzz holds 1.28 electrons, and the two across it 1.95 each on average. These counts move charge from anions to cations, so they compare only between sites with like neighbours, and to about 0.03 electron. In our tests such counts followed large changes of a gradient, but not always those of about 10%.", "The remaining notes are on the crystal's structure and ground state.", "Its volume ends 5% smaller than in the measured structure from which it began. The calculation leaves out thermal and zero-point expansion."]}, "run_times": {"this_property": ["r²SCAN+rVV10 single point with electric field gradients (62 atoms, 60 k-points): 27 s on 16 vCPUs (AMD EPYC).", "r²SCAN+rVV10 single point (62 atoms, 60 k-points): 84 s on 16 vCPUs (Intel Xeon).", "Together these used 30 vCPU-minutes."]}}